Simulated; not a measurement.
{"formula": "BaMo(PO4)2", "space_group": "C2/m", "property": "band gap", "method": {"name": "HSE06, without phonons or spin–orbit coupling", "program": "dft", "known_error": "In our one test on a magnet of a 4d or 5d metal HSE06's gap was about 2 eV wider than the measured one, and in 44 magnetic insulators of 3d metals it missed by 0.7 eV on average."}, "notes": ["Whether the gap is direct is judged in the zone of the magnetic cell, which is twice as large as the crystal's primitive cell and folds its bands.", "An atomic sphere holds only a third to three quarters of a 4d or 5d ion's spin.", "The remaining notes are on the crystal's structure and ground state.", "The gap in r²SCAN+U may be too narrow, but a U on Mo or W can also open a gap in a crystal that is really a metal.", "r²SCAN+U can choose the wrong magnetic order, or give one to a crystal that really has none."], "caution": "Some of these results are doubtful; see the notes after them.", "structure": {"cell": {"a": 8.18, "b": 5.314, "c": 7.854, "beta": 95.15}, "sites": [["Ba", "2a", 0, 0, 0], ["Mo", "2c", 0, 0, 0.5], ["P", "4i", 0.3725, 0, 0.7104], ["O", "4i", 0.2378, 0, 0.5592], ["O", "4i", 0.3125, 0, 0.8868], ["O", "8j", 0.0218, 0.2619, 0.3102]], "relaxed_in": "r²SCAN+U (U = 2.7 eV on Mo)", "starting_structure": "a measured one from the Crystallography Open Database"}, "values": {"band_gap_eV": 1.92, "gap_type": "direct", "least_direct_gap_eV": 1.92, "sizes_of_the_largest_moments_within_atomic_spheres_μB": {"Mo": 1.08}}, "measured": ["Measured: ordered moment 1.42 μB (for Mo, with a calculated covalent form factor, at 1.5 K, by neutron diffraction, on a powder).", "Measured: ordered moment 1.42 μB (monoclinic yavapaiite-type, for Mo, 1.5 K, neutron powder diffraction)."], "ground_state": {"method": "r²SCAN+U", "program": "dft", "energy_above_hull_meV_per_atom": 0, "band_gap_eV": 1.55, "magnetic_order": "antiferromagnetic"}, "notes_on_the_results": {"notes": ["HSE06 can hold up moments and open a false gap in a compound of a 4d or 5d metal that is really a metal, as many ruthenates and molybdates are."]}, "run_times": {"this_property": ["HSE06 single point, 2 runs (24 atoms, 32 k-points, spin-polarised): 8.6 to 13 min each on 16 vCPUs.", "PBEsol+U single point, 2 runs (24 atoms, 12 k-points, spin-polarised): 10 to 15 s each on 4 vCPUs.", "PBEsol+U search for the lowest filling of the orbitals (24 atoms, 12 k-points, spin-polarised, light settings): 50 s on 4 vCPUs (AMD EPYC).", "Together these used 5.8 vCPU-hours."]}}